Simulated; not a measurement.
{"formula": "Hg4MnTe5", "space_group": "I-4", "property": "magnetic ground state among collinear orders", "method": {"name": "r²SCAN+rVV10", "program": "dft", "known_error": "On insulators without a U in our tests, it told rightly whether a magnet has a net moment or is an antiferromagnet in 124 of 135, missed measured ordered moments by 0.4 μB on average, and gave an order to 9 of 22 that really have none. Its competing phases and elements may have used any of our builds. Put on one zero, their energies agreed within 0.13 meV per atom in nine of ten, but about one magnetic run in fifty ended in another state."}, "notes": ["The moments are spins alone, and a site's is that within a sphere whose radius is about 0.4 of its atom's shortest bond.", "The values with spin–orbit coupling rest on a further run, with no atom moved and the spins started along c. All the others leave it out.", "The ground state's band edges weren't searched for again with spin–orbit coupling, so its gap with that may be too wide. The ground state's two gaps alone don't show whether spin–orbit coupling has inverted the bands."], "caution": "Some of these results are doubtful; see the notes after them.", "values": {"magnetic_order": "antiferromagnetic", "kind_of_order_is_decided_in_this_method": true, "net_moment_μB_per_formula_unit": 0.0, "site_moments_μB": {"Mn": [4.33, -4.33]}, "with_spin_orbit": {"sizes_of_spin_moments_μB": {"Mn": 4.33}}, "without_it_on_the_same_k_points": {"sizes_of_spin_moments_μB": {"Mn": 4.33}}, "list_of_orders": [{"order": "the ground state's order (spins opposed in none of the Mn–Mn pairs at 6.47 Å and all at 7.93 Å)", "energy_meV_per_magnetic_atom": -14.0}, {"order": "spins opposed in all of the Mn–Mn pairs at 6.47 Å and half at 7.93 Å", "energy_meV_per_magnetic_atom": -9.8}, {"order": "spins opposed in none of the Mn–Mn pairs at 6.47 Å and half at 7.93 Å", "energy_meV_per_magnetic_atom": -9.6}, {"order": "parallel spins", "energy_meV_per_magnetic_atom": 0}]}, "structure": {"cell": {"a": 10.235, "c": 6.471}, "sites": [["Hg", "8g", 0.0994, 0.2975, 0.5013], ["Mn", "2a", 0, 0, 0], ["Te", "2c", 0, 0.5, 0.25], ["Te", "8g", 0.0969, 0.8056, 0.7599]], "relaxed_in": "r²SCAN+rVV10", "starting_structure": "a calculated one, made by putting other elements into a structure from the Materials Project or the Crystallography Open Database and relaxing it with the learned potential PET-OMat"}, "ground_state": {"method": "r²SCAN+rVV10", "program": "dft", "energy_above_hull_meV_per_atom": 9}, "notes_on_the_results": {"notes": ["By their coarse meshes of k-points, the list's energies can be several meV off.", "Spins are parallel out to 6.47 Å, and opposed in all of the Mn–Mn pairs at 7.93 Å and in none at 10.23 Å. The spins form alternating (100) layers, 5.1 Å apart. With its spins parallel, the net moment is 5.00 μB per formula unit, which counts the spin outside the spheres too.", "This is the lowest state found from four collinear starts. The list's distances and energies, per Mn, are from rougher runs with fewer k-points, on the structure relaxed from parallel spins. With the full k-points, and relaxed only where that promised a gain, this state lies 14.1 meV per Mn below parallel spins. Relaxing this order promised next to no gain, so its structure is the one to which the parallel start relaxed.", "Calculated moments can open a gap as narrow as this crystal's in one that is really a metal, as r²SCAN's do in TaSe₂, though a real gap may also be wider."]}}